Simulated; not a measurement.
{"formula": "YScN2", "space_group": "R-3m", "property": "electric field gradients and quadrupole couplings", "method": {"name": "r²SCAN", "program": "dft", "known_error": "In our tests on 74 crystals, 83 quadrupole couplings of various elements lay typically 10% from the measured ones, and within 25% four times in five, though small ones can be far off."}, "notes": ["The gradients are for atoms at rest. Vzz is the tensor's principal value of largest size. A coupling is the size of eQVzz/h, for the isotope's tabulated quadrupole moment Q (Stone, IAEA, INDC(NDS)-0833, 2021)."], "caution": "The crystal's structure or ground state is in some doubt; see the notes after the results.", "values": {"sites": {"Y": {"Vzz_1e21_V_per_m2": -2.04, "asymmetry": 0.0}, "Sc": {"Vzz_1e21_V_per_m2": 0.6, "asymmetry": 0.0, "Vzz_axis": "along c", "isotope": "45Sc", "quadrupole_coupling_size_MHz": 3.21, "highest_NQR_line_MHz": 0.688}, "N": {"Vzz_1e21_V_per_m2": -0.069, "asymmetry": 0.0, "isotope": "14N", "quadrupole_coupling_size_MHz": 0.034, "highest_NQR_line_MHz": 0.026}}}, "structure": {"cell": {"a": 3.326, "c": 16.288}, "sites": [["Y", "3a", 0, 0, 0], ["Sc", "3b", 0, 0, 0.5], ["N", "6c", 0, 0, 0.2452]], "relaxed_in": "r²SCAN", "starting_structure": "a calculated one from the Materials Project"}, "ground_state": {"method": "r²SCAN", "program": "dft", "energy_above_hull_meV_per_atom": 59, "magnetic_order": "none"}, "notes_on_the_results": {"notes": ["The remaining notes are on the crystal's structure and ground state.", "In r²SCAN, a gap as narrow as this crystal's is often half the real one, or less."]}, "run_times": {"this_property": ["r²SCAN single point with electric field gradients (4 atoms, 864 k-points): 2 s on 4 vCPUs (AMD EPYC)."]}}